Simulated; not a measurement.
{"formula": "Mg2PtZn", "space_group": "Pmmn", "property": "relaxed structure and formation energy", "method": {"name": "r²SCAN", "program": "our DFT code", "known_error": "On alloys and other crystals with few anions or none in our tests, it missed measured formation enthalpies by 0.05 eV per atom and volumes by 1.5% on average. Its competing phases and elements may have used any of our builds. Put on one zero, their energies agreed within 0.13 meV per atom in nine of ten, but about one magnetic run in fifty ended in another state."}, "notes": ["A learned potential took the relaxation's first steps, and DFT finished it. No distortion of lower symmetry was looked for, except any that an order of spins or orbitals brings, so the crystal may be unstable against one.", "The values with spin–orbit coupling rest on a further run, with no atom moved. All the others leave it out. In our tests on six compounds, our DFT code and VASP differed by 0.01 eV per atom on average in the coupling's effect on the formation energy.", "The hull is built from a list of measured and predicted phases of these elements, in the same method. Most of those were relaxed by a learned potential and then loosely by DFT, which in a few left the potential's cell as it was.", "In our tests the cohesive energies of 22 transition metals missed by 0.4 eV per atom on average, and a compound carries its elements' errors in proportion.", "The states at the Fermi level are averaged over about 0.1 eV.", "The formation energy is relative to hcp Mg, fcc Pt and hcp Zn."], "structure": {"origin_choice": 2, "cell": {"a": 4.565, "b": 5.841, "c": 4.847}, "sites": [["Mg", "4e", 0.25, 0.0018, 0.1897], ["Pt", "2a", 0.25, 0.25, 0.6875], ["Zn", "2b", 0.25, 0.75, 0.6543]], "relaxed_in": "r²SCAN", "before_relaxation": {"source": "a calculated one from the Alexandria database", "space_group": "Pmmn", "origin_choice": 2, "cell": {"a": 4.6, "b": 5.767, "c": 5.001}, "sites": [["Mg", "4e", 0.25, 0.0021, 0.1826], ["Pt", "2a", 0.25, 0.25, 0.6805], ["Zn", "2b", 0.25, 0.75, 0.6453]]}}, "values": {"formation_energy_eV_per_atom": -0.558, "energy_above_hull_meV_per_atom": 57, "cohesive_energy_eV_per_atom": 3.2, "band_gap_eV": 0.0, "states_at_fermi_level_per_eV_per_atom": 0.35, "unenhanced_sommerfeld_coefficient_mJ_per_K2_per_mol_of_atoms": 0.83, "density_g_per_cm3": 7.94, "volume_Å3_per_atom": 16.16, "magnetic_order": "none", "formation_energy_with_spin_orbit_eV_per_atom": -0.54, "band_gap_with_spin_orbit_eV": 0.0, "states_at_fermi_level_with_spin_orbit_per_eV_per_atom": 0.35, "dimensions_of_bonding": 3, "is_polar": false, "nearest_neighbours_Å": {"Mg–Zn": 2.69, "Mg–Pt": 2.78}, "neighbours": {"Mg": "4 Zn (1 at 2.69, 2 at 2.81 and 1 at 2.98 Å), 4 Pt (2 at 2.78, 1 at 2.82 and 1 at 2.83 Å) and 4 Mg (1 at 2.90, 2 at 2.93 and 1 at 2.94 Å) [anticuboctahedron]", "Pt": "8 Mg (4 at 2.78, 2 at 2.82 and 2 at 2.83 Å) and 4 Zn (2 at 2.82 and 2 at 2.93 Å) [anticuboctahedron]", "Zn": "8 Mg (2 at 2.69, 4 at 2.81 and 2 at 2.98 Å) and 4 Pt (2 at 2.82 and 2 at 2.93 Å) [anticuboctahedron]"}, "shortest_distances_of_other_pairs_Å": {"Zn–Zn": 4.0}, "lowest_mixture_of_other_formulas": [{"formula": "Mg2Pt", "space_group": "I4/mcm", "share_of_atoms": 0.5, "formation_energy_eV_per_atom": -0.739, "structure_is_from": "the Materials Project"}, {"formula": "Mg2PtZn3", "space_group": "R-3m", "share_of_atoms": 0.5, "formation_energy_eV_per_atom": -0.485, "structure_is_from": "Alexandria"}], "energy_above_that_mixture_meV_per_atom": 55}, "notes_on_the_results": {"notes": ["The crystal lies 57 meV per atom above another structure of this formula, one built by analogy with a form of Mg₂RhZn, in space group Cmcm. That structure has a formation energy of −0.615 eV per atom and 16.9 Å³ per atom, and is listed with 8 atoms in its primitive cell. On its own mesh of k-points, that structure's gap is zero in r²SCAN.", "No lower state came from starting with parallel spins."]}, "run_times": {"relaxation_and_ground_state": ["The learned potential PET-MAD, first guess at the structure, which DFT may not use (8 atoms): 10 s on 4 vCPUs (AMD EPYC).", "Our DFT code, r²SCAN single point, 5 runs (8 atoms): from 9 s (72 k-points, spin-polarised) to 29 s (240 k-points, spin-polarised, light settings) on 4 vCPUs (Intel Xeon), summing to 95 s.", "Our DFT code, r²SCAN relaxation, 2 runs (8 atoms): 6 s (300 k-points, 7 steps) and 21 s (672 k-points, 5 steps) on 16 vCPUs.", "Our DFT code, r²SCAN single point with band energies (8 atoms, 360 k-points, bands at 300 k-points): 8 s on 16 vCPUs (Intel Xeon).", "Our DFT code, r²SCAN single point with density of states (8 atoms, 180 k-points, 1,440-point k-mesh for the density of states): 5 s on 16 vCPUs (AMD EPYC).", "Our DFT code, r²SCAN+SOC single point with density of states (8 atoms, 180 k-points, 1,440-point k-mesh for the density of states): 38 s on 16 vCPUs (Intel Xeon).", "Together these used 28 vCPU-minutes."]}}